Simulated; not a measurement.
{"formula": "Sr2La4P3O2", "space_group": "I4/mmm", "property": "relaxed structure and formation energy", "method": {"name": "r²SCAN+rVV10", "program": "dft"}, "notes": ["A learned potential took the relaxation's first steps, and DFT finished it. No distortion of lower symmetry was looked for, except any that an order of spins or orbitals brings, so the crystal may be unstable against one.", "The hull is built from a list of measured and predicted phases of these elements, in the same method. Most of those were relaxed by a learned potential and then loosely by DFT, which in a few left the potential's cell as it was.", "The states at the Fermi level are averaged over about 0.1 eV.", "A label such as P1 counts that element's sites, in the structure's order.", "Our list of phases has no other structure of this formula, so none was compared."], "structure": {"cell": {"a": 4.753, "c": 24.265}, "sites": [["Sr", "4e", 0, 0, 0.2981], ["La", "8g", 0, 0.5, 0.0787], ["P", "2a", 0, 0, 0], ["P", "4e", 0, 0, 0.1705], ["O", "4e", 0, 0, 0.3986]], "relaxed_in": "r²SCAN+rVV10", "before_relaxation": {"source": "a calculated one from the Alexandria database", "space_group": "I4/mmm", "cell": {"a": 4.782, "c": 24.311}, "sites": [["Sr", "4e", 0, 0, 0.2979], ["La", "8g", 0, 0.5, 0.0788], ["P", "2a", 0, 0, 0], ["P", "4e", 0, 0, 0.1699], ["O", "4e", 0, 0, 0.3994]]}}, "values": {"formation_energy_eV_per_atom": -2.041, "energy_above_hull_meV_per_atom": 77, "cohesive_energy_eV_per_atom": 5.42, "band_gap_eV": 0.0, "states_at_fermi_level_per_eV_per_atom": 0.19, "unenhanced_sommerfeld_coefficient_mJ_per_K2_per_mol_of_atoms": 0.46, "density_g_per_cm3": 5.18, "volume_Å3_per_atom": 24.92, "magnetic_order": "none", "dimensions_of_bonding": 3, "is_polar": false, "nearest_neighbours_Å": {"La–O": 2.44, "Sr–O": 2.44, "La–P": 3.05, "Sr–P": 3.1}, "neighbours": {"Sr": "1 O at 2.44 Å and 5 P (1 at 3.10 and 4 at 3.45 Å) [SrOP₅ octahedron, uneven bonds, angles 77 to 103°]", "La": "2 O at 2.44 Å (154° apart), 4 P (2 at 3.05 and 2 at 3.26 Å), 5 La (4 at 3.36 and 1 at 3.82 Å) and 2 Sr at 3.82 Å [LaO₂P₄ octahedron, angles 81 to 102°]", "P1": "8 La at 3.05 Å", "P2": "5 Sr (1 at 3.10 and 4 at 3.45 Å) and 4 La at 3.26 Å", "O": "1 Sr at 2.44 Å and 4 La at 2.44 Å"}, "lowest_mixture_of_other_formulas": [{"formula": "LaP", "space_group": "Fm-3m", "share_of_atoms": 0.545, "formation_energy_eV_per_atom": -1.819, "structure_is_from": "the Materials Project"}, {"formula": "La2O3", "space_group": "P-3m1", "share_of_atoms": 0.227, "formation_energy_eV_per_atom": -3.738, "structure_is_from": "the Materials Project"}, {"formula": "Sr", "share_of_atoms": 0.136}, {"formula": "SrO", "space_group": "Fm-3m", "share_of_atoms": 0.091, "formation_energy_eV_per_atom": -3.043, "structure_is_from": "the Materials Project"}], "energy_above_that_mixture_meV_per_atom": 77}, "notes_on_the_results": {"notes": ["Through its 5 P and 1 O, Sr shares faces with 4 La, edges with 8 Sr, and corners with 4 Sr (Sr–P–Sr 154°) and 12 La. Through its 4 P and 2 O, La shares faces with 2 Sr and 4 La, edges with 3 La, and corners with 6 Sr and 8 La (La–O/P–La 113 to 180°).", "The formation energy is relative to fcc Sr (ferromagnetic in r²SCAN+rVV10, unlike the real metal; the moments lower that metal by about 8 meV per Sr atom), double hcp La, black P (measured enthalpies usually start from red P or else from white P, which lies higher) and O₂ molecules.", "No lower state came from starting with parallel spins."], "on_the_method": {"known_error": "On compounds with a large volume per atom in our tests, it missed measured formation enthalpies by 0.06 eV per atom and volumes by 1.7% on average. Its competing phases and elements may have used any of our builds. Put on one zero, their energies agreed within 0.13 meV per atom in nine of ten, but about one magnetic run in fifty ended in another state."}}, "run_times": {"relaxation_and_ground_state": ["The learned potential PET-MAD, first guess at the structure, which DFT may not use (11 atoms): 16 s on 4 vCPUs (AMD EPYC).", "r²SCAN+rVV10 single point, 5 runs (11 atoms): from 14 s (128 k-points, light settings) to 39 s (324 k-points) on 4 vCPUs (Intel Xeon), summing to 2.3 min.", "r²SCAN+rVV10 relaxation (11 atoms, 128 k-points, 6 steps): 11 s on 16 vCPUs (AMD EPYC).", "r²SCAN+rVV10 single point with band energies (11 atoms, 243 k-points, bands at 87 k-points): 12 s on 16 vCPUs (Intel Xeon).", "Together these used 16 vCPU-minutes."]}}